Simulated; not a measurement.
{"formula": "FeTe", "space_group": "P4/nmm", "property": "relaxed structure and ground state", "method": {"name": "optB88-vdW", "program": "VASP 6.6.1", "in_general": "The crystal is relaxed with density functional theory in VASP, a plane-wave PAW code, using optB88-vdW, a nonlocal van der Waals functional, with spin. DFT starts from a learned potential's guess (PET-MAD or PET-OMat) where that lies near the starting structure, and from the starting structure too where the guess goes far. A few collinear magnetic orders are tried wherever a moment survives, and the relaxation keeps the starting symmetry unless such an order lowers it. All this is at 0 K, for perfectly ordered crystals, without zero-point energy, spin–orbit coupling or a Hubbard U. VASP gives the energies, forces and stresses, and our own optimiser moves the atoms and the cell, with the stress corrected for the finite cutoff.", "caveats": ["This functional's exchange is a GGA's, which makes a magnetic insulator's gap far too narrow, or closes it. In our test rev-vdW-DF2 gave NiCl₂ 1.0 eV, where HSE06 gave 4.2.", "The ground state's runs didn't search the filling of the open d or f shell, so a state of lower energy, perhaps with a gap, may have been missed.", "Real crystals have extra Fe between the layers, as in Fe₁.₀₅Te. It is left out here."]}, "notes": ["This functional's exchange is a GGA's, which makes a magnetic insulator's gap far too narrow, or closes it. In our test rev-vdW-DF2 gave NiCl₂ 1.0 eV, where HSE06 gave 4.2."], "structure": {"origin_choice": 2, "cell": {"a": 3.751, "c": 6.524}, "sites": [["Fe", "2a", 0.75, 0.25, 0], ["Te", "2c", 0.25, 0.25, 0.2736]], "relaxed_in": "optB88-vdW", "starting_structure": "a calculated one from the Materials Project", "before_relaxation": {"space_group": "P4/nmm", "origin_choice": 2, "cell": {"a": 3.656, "c": 6.515}, "sites": [["Fe", "2a", 0.75, 0.25, 0], ["Te", "2c", 0.25, 0.25, 0.2797]]}}, "values": {"volume_Å3_per_atom": 22.94, "density_g_per_cm3": 6.64, "formation_energy_eV_per_atom": -0.042, "band_gap_eV": 0.0, "magnetic_order": "antiferromagnetic", "net_spin_moment_μB_per_formula_unit": 0.0, "largest_atomic_spin_moment_μB": 2.32}, "notes_on_the_results": {"notes": ["Relaxed FeTe: space group P4/nmm, 4 atoms in the primitive cell, 22.94 Å³ per atom, 6.64 g/cm³", "Neighbours: Fe has 4 Te at 2.59 Å and 4 Fe at 2.65 Å [FeTe₄ tetrahedron, angles 93 to 118°]. Te has 4 Fe at 2.59 Å.", "The strongest bonds, judged by their lengths, form layers, and the shortest contact between those is Te–Te at 3.97 Å.", "Formation energy: −0.042 eV per atom, from ferromagnetic bcc Fe (space group Im-3m) and trigonal Te (space group P3_121).", "Magnetism: antiferromagnetic, with no net moment. Spins are opposed in half of the Fe–Fe pairs at 2.65 Å and in half at 3.75 Å. The spins form (101) layers 1.6 Å apart, two up and two down. The moments within atomic spheres, whose radii are about 0.4 of each atom's shortest bond and so grow with it, are Fe ±2.32 μB.", "This is the lowest state found from 17 collinear starts. On the structure relaxed from parallel spins, rougher runs with fewer k-points give the states these energies in meV per Fe, by the share of Fe–Fe pairs that are opposed: parallel, 0; none at 2.57 Å and half at 6.63 Å, +11.6; this order (half at 2.57 Å and all at 6.63 Å), +23; none at 2.57 Å and all at 6.63 Å, +24; all at 2.57 Å and all at 6.63 Å, +157. With each relaxed and with the full k-points, this state lies 28 meV per Fe below parallel spins. The list leaves out further states, from +33 up.", "This order strains the crystal by up to 2.8% and shifts atoms by up to 0.09 Å, which is averaged out in the structure above. Before that averaging, Fe has 4 Te (1 at 2.56, 2 at 2.60 and 1 at 2.61 Å).", "Band gap (optB88-vdW): none, so it is a metal. The density of states at the Fermi level, averaged over about 0.1 eV, is 0.73 per eV per atom."]}, "run_times": {"this_calculation": ["VASP, optB88-vdW single point, 20 runs (light settings): from 20 s (4 atoms, 294 k-points) to 2.9 min (8 atoms, 144 k-points, spin-polarised) on 16 vCPUs, summing to 26 min.", "VASP, optB88-vdW single point, 3 runs (16 atoms, spin-polarised, light settings): from 2.4 min (72 k-points) to 6.5 min (90 k-points) on 32 vCPUs (AMD EPYC), summing to 13 min.", "The learned potential PET-OMat, finite-difference Hessian to precondition DFT's relaxation, 11 runs: from 11 s (4 atoms) to 20 s (16 atoms) on 4 vCPUs (AMD EPYC), summing to 2.7 min.", "VASP, optB88-vdW relaxation, 8 runs: from 91 s (4 atoms, 216 k-points, 4 steps) to 30 min (8 atoms, 112 k-points, spin-polarised, 7 steps) on 16 vCPUs, summing to 1.7 h.", "VASP, optB88-vdW relaxation, 3 runs (16 atoms, spin-polarised): from 12 min (54 k-points, 4 steps) to 28 min (54 k-points, 10 steps) on 32 vCPUs (AMD EPYC), summing to 56 min.", "VASP, optB88-vdW single point with band energies (8 atoms, 252 k-points, bands at 170 k-points, spin-polarised): 11 min on 16 vCPUs (Intel Xeon).", "Together these used 74 vCPU-hours."]}}